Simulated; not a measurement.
{"formula": "Ru2SbAs3", "space_group": "Pm", "property": "elastic stiffness", "method": {"name": "r²SCAN, from the stresses under strains of about 1% with the atoms relaxed, at 0 K", "program": "dft", "known_error": "In our tests of r²SCAN on semiconductors and insulators without moments, the bulk modulus was typically 6% from the measured one (167 crystals), and the shear modulus 4%, mostly too high (57). The strained cells have tetrahedra with Blöchl's correction."}, "notes": ["The constants are the independent ones, in Voigt's notation, with x along a and y in the plane of a and b.", "The first three moduli are a polycrystal's, as Hill's means of Reuss's and Voigt's bounds, and they give the sound speeds and the Debye temperature. The hydrostatic bulk modulus is a single crystal's, in the limit of zero pressure. The minimum conductivity is Cahill's estimate of what vibrations alone would carry in the same solid fully disordered, at high temperature, and isn't the crystal's.", "An elastically stable crystal can still have unstable vibrations.", "The values leave out spin–orbit coupling."], "caution": "The crystal's structure or ground state is in some doubt; see the notes after the results.", "structure": {"cell": {"a": 5.574, "b": 3.062, "c": 6.343, "beta": 91.31}, "sites": [["Ru", "1a", 0, 0, 0], ["Ru", "1b", 0.4808, 0.5, 0.5174], ["Sb", "1a", 0.8241, 0, 0.3741], ["As", "1a", 0.1773, 0, 0.6515], ["As", "1b", 0.3205, 0.5, 0.1421], ["As", "1b", 0.6666, 0.5, 0.8766]], "relaxed_in": "r²SCAN", "starting_structure": "a calculated one from the Open Quantum Materials Database"}, "values": {"bulk_modulus_GPa": 150, "shear_modulus_GPa": 107, "young_modulus_GPa": 259, "poisson_ratio": 0.21, "elastically_stable": true, "elastic_constants_GPa": {"C11": 297, "C12": 97.4, "C13": 98.9, "C22": 247, "C23": 40.7, "C33": 355, "C44": 69.5, "C55": 138, "C66": 127, "C15": -3.7, "C25": -2.0, "C35": -8.3, "C46": -0.4}, "density_g_per_cm3": 8.42, "hydrostatic_bulk_modulus_GPa": 148, "bulk_modulus_bounds_GPa": [148, 153], "shear_modulus_bounds_GPa": [102, 111], "universal_anisotropy_index": 0.47, "bulk_over_shear_modulus": 1.41, "young_moduli_along_x_y_z_GPa": [239, 215, 321], "linear_compressibilities_along_x_y_z_per_TPa": [1.7, 3.05, 2.0], "longitudinal_sound_speed_km_per_s": 5.9, "transverse_sound_speed_km_per_s": 3.56, "mean_sound_speed_km_per_s": 3.94, "debye_temperature_K": 447, "minimum_lattice_thermal_conductivity_W_per_m_K": 1.1}, "ground_state": {"method": "r²SCAN", "program": "dft", "energy_above_hull_meV_per_atom": 41, "magnetic_order": "none"}, "notes_on_the_results": {"notes": ["The remaining notes are on the crystal's structure and ground state.", "In r²SCAN, a gap as narrow as this crystal's is often half the real one, or less."]}, "run_times": {"this_property": ["r²SCAN relaxation in a fixed cell for the elastic constants, 8 runs (6 atoms, 2,904 k-points): from 52 s to 97 s (both of those: 7 steps) on 16 vCPUs (AMD EPYC), summing to 8.6 min."]}}